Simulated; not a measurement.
{"formula": "Cd(IO3)F", "space_group": "P2_12_12_1", "property": "relaxed structure and formation energy", "method": {"name": "r²SCAN", "program": "our DFT code", "known_error": "On oxides and halides in our tests, it missed measured formation enthalpies by 0.07 eV per atom and volumes by 1% on average. Its competing phases and elements may have used any of our builds. Put on one zero, their energies agreed within 0.13 meV per atom in nine of ten, but about one magnetic run in fifty ended in another state."}, "notes": ["A learned potential took the relaxation's first steps, and DFT finished it. No distortion of lower symmetry was looked for, except any that an order of spins or orbitals brings, so the crystal may be unstable against one.", "The values with spin–orbit coupling rest on a further run, with no atom moved. All the others leave it out. In our tests on six compounds, our DFT code and VASP differed by 0.01 eV per atom on average in the coupling's effect on the formation energy.", "The hull is built from a list of measured and predicted phases of these elements, in the same method. Most of those were relaxed by a learned potential and then loosely by DFT, which in a few left the potential's cell as it was.", "A label such as O1 counts that element's sites, in the structure's order.", "Our list of phases has no other structure of this formula, so none was compared.", "The gap in r²SCAN is typically 20 to 30% too narrow, by our tests.", "With spin–orbit coupling a gap in r²SCAN is usually too narrow, so it needn't be nearer the real one than the gap without."], "values": {"formation_energy_eV_per_atom": -1.09, "energy_above_hull_meV_per_atom": 0, "cohesive_energy_eV_per_atom": 3.04, "band_gap_eV": 4.38, "gap_is_direct": false, "least_direct_gap_eV": 4.59, "density_g_per_cm3": 5.75, "volume_Å3_per_atom": 14.74, "magnetic_order": "none", "formation_energy_with_spin_orbit_eV_per_atom": -1.078, "band_gap_with_spin_orbit_eV": 4.17, "least_direct_gap_with_spin_orbit_eV": 4.37, "dimensions_of_bonding": 3, "is_polar": false, "nearest_neighbours_Å": {"I–O": 1.82, "Cd–F": 2.27}, "neighbours": {"Cd": "2 F at 2.27 and 2.39 Å and 5 O (2 at 2.30, 2 at 2.36 and 1 at 2.43 Å)", "I": "3 O (1 at 1.82 and 2 at 1.84 Å) and 2 F at 2.58 and 2.63 Å [IO₃ trigonal pyramid]", "O1": "1 I at 1.84 Å and 2 Cd at 2.30 and 2.36 Å", "O2": "1 I at 1.82 Å and 1 Cd at 2.43 Å (I–O–Cd 101°)", "O3": "1 I at 1.84 Å and 2 Cd at 2.30 and 2.36 Å", "F": "2 Cd at 2.27 and 2.39 Å and 2 I at 2.58 and 2.63 Å"}, "shortest_distances_of_other_pairs_Å": {"Cd–Cd": 3.74}, "lowest_mixture_of_other_formulas": [{"formula": "Cd(IO3)2", "space_group": "P2_12_12_1", "share_of_atoms": 0.75, "formation_energy_eV_per_atom": -0.593, "structure_is_from": "the Materials Project"}, {"formula": "CdF2", "space_group": "Fm-3m", "share_of_atoms": 0.25, "formation_energy_eV_per_atom": -2.495, "structure_is_from": "the Materials Project"}], "energy_above_that_mixture_meV_per_atom": -21}, "structure": {"cell": {"a": 5.531, "b": 5.829, "c": 10.971}, "sites": [["Cd", "4a", 0.0476, 0.1795, 0.3539], ["I", "4a", 0.0249, 0.9031, 0.6151], ["O", "4a", 0.1217, 0.6589, 0.9486], ["O", "4a", 0.1823, 0.8509, 0.4725], ["O", "4a", 0.2312, 0.9541, 0.2006], ["F", "4a", 0.2587, 0.5661, 0.713]], "relaxed_in": "r²SCAN", "before_relaxation": {"source": "a calculated one from the Open Quantum Materials Database", "space_group": "P2_12_12_1", "cell": {"a": 5.457, "b": 5.745, "c": 10.882}, "sites": [["Cd", "4a", 0.0464, 0.1844, 0.3568], ["I", "4a", 0.0222, 0.8904, 0.6171], ["O", "4a", 0.1184, 0.6574, 0.9475], ["O", "4a", 0.1864, 0.841, 0.4719], ["O", "4a", 0.2265, 0.9617, 0.2036], ["F", "4a", 0.2386, 0.5562, 0.7084]]}}, "notes_on_the_results": {"notes": ["Through its 5 O and 2 F, Cd shares edges with 2 Cd and 3 I, and corners with 2 Cd and 3 I. Through its 3 O and 2 F, I shares edges with 3 Cd, and corners with 3 Cd and 2 I (I–F–I 106°).", "The formation energy is relative to hcp Cd, solid I₂, O₂ molecules and F₂ molecules.", "The relaxed crystal is itself among the listed phases, one from OQMD.", "No moments survive from a start with parallel spins.", "The band gap is indirect, from the zone-boundary point k = (0, 0.5, 0) to a point near k = (0.22, 0, 0). The least direct gap lies at a point near k = (0.2, 0, 0). Here k is in the reciprocal axes of the conventional cell."]}, "run_times": {"relaxation_and_ground_state": ["The learned potential PET-MAD, first guess at the structure, which DFT may not use (24 atoms): 14 s on 4 vCPUs (AMD EPYC).", "Our DFT code, r²SCAN single point (24 atoms, 36 k-points, spin-polarised): 27 s on 4 vCPUs (Intel Xeon 6975P-C).", "Our DFT code, r²SCAN single point (24 atoms, 120 k-points): 22 s on 16 vCPUs (AMD EPYC).", "Our DFT code, r²SCAN relaxation (24 atoms, 36 k-points, 7 steps): 66 s on 4 vCPUs (Intel Xeon Platinum 8488C).", "Our DFT code, r²SCAN single point with band energies (24 atoms, 36 k-points, bands at 57 k-points): 23 s on 16 vCPUs (Intel Xeon).", "Our DFT code, r²SCAN single point with band energies, 2 runs (24 atoms, 36 k-points): 36 s (bands at 6 k-points) and 57 s (bands at 18 k-points) on 4 vCPUs (Intel Xeon).", "Our DFT code, r²SCAN single point (24 atoms, 18 k-points): 21 s on 4 vCPUs (Intel Xeon).", "Our DFT code, r²SCAN+SOC single point with band energies, 2 runs (24 atoms, 18 k-points): 36 s (bands at 13 k-points) and 64 s (with a search for the band edges over many further k-points) on 16 vCPUs (Intel Xeon).", "Together these used 53 vCPU-minutes."]}}